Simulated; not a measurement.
{"formula": "NaYGe2O6", "space_group": "C2/c", "property": "orbital make-up of the electronic states", "method": {"name": "r²SCAN, with Löwdin's projections of the states", "program": "our DFT code", "known_error": "In our tests on 61 crystals, our DFT code and VASP agreed within 0.05 eV on a centre and 1 point on a share nine times in ten, but another choice of orbitals often changes a share by 10 to 60% of itself, and typically moves a centre by 0.1 eV, or by 0.3 for an early metal's d and 0.7 for a metal's p."}, "notes": ["Our DFT code projects the states on free atoms' orbitals, made orthogonal by Löwdin's method, and our own script averages over energy, so counts and shares are approximate.", "A shell's centre is the mean energy of the middle 80% of its filled states, over all its element's atoms, and its marks are the means around their 10% and 90% points. Its count includes its share of the bonds, so a formally empty shell has one too.", "What a shell has below the lowest energy that is counted, as in the 2s bands of N, O and F, is left out, so its count can be short.", "Energies are from the valence-band top, and states are counted down to −12 eV, or −17 for Ge 4s. A shell may have gaps between its marks, so its centre is a mean and needn't be a level. Weight in a distant band can pull a mark far out, and the centre too.", "The shares of the highest filled and the lowest empty state are means over any states that are degenerate with them. Those within 0.3 eV can differ, since a flatter band nearby can outweigh that state.", "The d shell of Y is wide enough to take in part of the neighbours' states, so its weight in the filled states can be too high.", "The remaining notes are on the crystal's structure and ground state.", "The gap in r²SCAN is typically 20 to 30% too narrow, by our tests."], "caution": "Some of these results are doubtful; see the notes after them.", "values": {"filled_shells": {"Y 4d": {"electrons_per_atom": 1.2, "centre_eV": -2.23, "lower_mark_eV": -4.4, "upper_mark_eV": -0.6}, "Ge 4s": {"electrons_per_atom": 0.6, "centre_eV": -6.8, "lower_mark_eV": -10.8, "upper_mark_eV": -4.8}, "Ge 4p": {"electrons_per_atom": 1.0, "centre_eV": -3.54, "lower_mark_eV": -5.2, "upper_mark_eV": -1.7}, "O 2p": {"electrons_per_atom": 5.0, "centre_eV": -1.77, "lower_mark_eV": -4.8, "upper_mark_eV": -0.3}}, "shares_within_0.3_eV_of_the_valence_band_top_percent": {"O 2p": 96, "Y 4d": 1, "the rest": 2}, "shares_within_0.3_eV_of_the_conduction_band_bottom_percent": {"Ge 4s": 24, "O 2p": 12, "Ge 4p": 2, "Y 4d": 1, "the rest": 60}, "shares_of_the_highest_filled_state_percent": {"O 2p": 98, "the rest": 2}, "shares_of_the_lowest_empty_state_percent": {"Ge 4s": 23, "O 2p": 10, "Ge 4p": 2, "Y 4d": 1, "the rest": 65}}, "structure": {"cell": {"a": 10.49, "b": 9.588, "c": 5.669, "beta": 107.2}, "sites": [["Na", "4e", 0, 0.1898, 0.25], ["Y", "4e", 0, 0.608, 0.25], ["Ge", "8f", 0.2086, 0.0871, 0.742], ["O", "8f", 0.1176, 0.4202, 0.1511], ["O", "8f", 0.1385, 0.2484, 0.6628], ["O", "8f", 0.1422, 0.0165, 0.972]], "relaxed_in": "r²SCAN", "starting_structure": "a calculated one from the Alexandria database"}, "ground_state": {"method": "r²SCAN", "program": "our DFT code", "energy_above_hull_meV_per_atom": 12, "magnetic_order": "none"}, "notes_on_the_results": {"notes": ["The rest of the states lies in shells that aren't named, such as most elements' outer s, or in no orbital, as between the atoms. At the conduction-band bottom it is so large that the named shells are a poor description. Most metals' empty p shells aren't projected on, so their neighbours' counts and shares take in part of that weight."]}, "run_times": {"this_property": ["Our DFT code, r²SCAN single point with density of states (20 atoms, 80 k-points, 640-point k-mesh for the density of states): 19 s on 16 vCPUs (AMD EPYC)."]}}